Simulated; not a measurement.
{"formula": "MnTiSe4", "space_group": "P2/m", "property": "one free layer's structure and bands, and the energy to peel it off the crystal", "method": {"name": "r²SCAN+rVV10", "program": "dft", "known_error": "Layers with moments or a Hubbard U are all but untested against measurement, and in our tests of r²SCAN+rVV10 on others its exfoliation energies lay within the wide scatter of measurements for three crystals and 35% under the one measurement for a fourth, and of gapless layers only graphene has been compared, whose work function it put 0.3 eV too low."}, "notes": ["The layer's values leave out spin–orbit coupling.", "The free layer keeps the order of spins that it has within the crystal, and no other was tried.", "r²SCAN can give a metal moments that the real one lacks, so the layer's may be false, and so may the bands that it has with them.", "The shortest contact between the crystal's layers is Se–Se.", "The layer was relaxed with about 14 Å of vacuum between its images, keeping its symmetry, and wasn't tested for distortions or unstable vibrations. Its cell is converged to about 0.3% by its stress, with any steps made between relaxations in fixed cells.", "The space group and the ground state are the bulk crystal's, as are the sizes of the errors in the later notes, though their warnings about the method hold for the layer too.", "The remaining notes are on the crystal's structure and ground state.", "Without a U, r²SCAN+rVV10 can turn an insulating sulfide or selenide with moments into a metal, as r²SCAN did GaV₄S₈ in our tests, though most such metals had no gap in HSE06 either.", "r²SCAN+rVV10 can give a metal moments that are too large, or that the real one lacks, and can choose the wrong order."], "caution": "Some of these results are doubtful; see the notes after them.", "structure": {"free_layer": {"layer_group_in_its_standard_setting": "p2/m11", "cell": {"a": 3.531, "b": 6.053, "gamma": 90.0}, "columns": ["element", "x", "y", "height_Å", "moment_within_its_sphere_μB"], "atoms": [["Mn", 0.0, 0.0, 0.0, 3.24], ["Ti", 0.5, 0.5, 0.0, 0.08], ["Se", 0.0, 0.328, -1.51, -0.06], ["Se", 0.5, 0.8411, -1.474, -0.1], ["Se", 0.5, 0.1589, 1.474, -0.1], ["Se", 0.0, 0.672, 1.51, -0.06]], "relaxed_in": "r²SCAN+rVV10"}, "bulk_crystal": {"cell": {"a": 6.078, "b": 3.547, "c": 6.023, "beta": 90.48}, "sites": [["Mn", "1a", 0, 0, 0], ["Ti", "1e", 0.5, 0.5, 0], ["Se", "2m", 0.3271, 0, 0.7498], ["Se", "2n", 0.161, 0.5, 0.242]], "relaxed_in": "r²SCAN+rVV10", "starting_structure": "a calculated one, made by putting other elements into a structure from the Materials Project or the Crystallography Open Database and relaxing it with the learned potential PET-OMat"}}, "values": {"exfoliation_energy_meV_per_Å2": 20.7, "exfoliation_energy_meV_per_atom": 74, "layer_band_gap_eV": 0.0, "layer_states_at_fermi_level_per_eV_per_atom": 0.27, "layer_band_overlap_eV": 0.44, "layer_work_function_eV": 5.47, "layer_magnetic_order": "ferromagnetic", "layer_net_moment_μB_per_formula_unit": 3.06, "layer_thickness_between_outermost_nuclei_Å": 3.02, "layer_strain_when_freed_percent": -0.4, "layer_spacing_in_the_crystal_Å": 6.02, "shortest_contact_between_layers_Å": 3.67}, "ground_state": {"method": "r²SCAN+rVV10", "program": "dft", "energy_above_hull_meV_per_atom": 27, "magnetic_order": "ferromagnetic", "kind_of_order_is_decided_in_this_method": false}, "notes_on_the_results": {"notes": ["The layer's bands overlap only slightly, and the method makes gaps too narrow, so the real layer may have one.", "The remaining notes are on the crystal's structure and ground state.", "The magnetic order is undecided, since the lowest states are too close to rank with confidence."]}, "run_times": {"this_property": ["r²SCAN+rVV10 single point, 6 runs (6 atoms, spin-polarised): from 14 s (144 k-points, cell with vacuum) to 63 s (1,584 k-points) on 16 vCPUs (AMD EPYC), summing to 3.8 min.", "r²SCAN+rVV10 single point, 4 runs (6 atoms, 1,584 k-points, spin-polarised): 60 s to 2.5 min each on 4 vCPUs (Intel Xeon), summing to 7.0 min.", "r²SCAN+rVV10 relaxation in a fixed cell (6 atoms, 144 k-points, spin-polarised, cell with vacuum, 4 steps): 12 s on 16 vCPUs (AMD EPYC).", "r²SCAN+rVV10 relaxation in a fixed cell, 3 runs (6 atoms, 144 k-points, spin-polarised, cell with vacuum, 4 steps): 4 s each on one H100 GPU, summing to 11 s.", "r²SCAN+rVV10 single point (6 atoms, 144 k-points, spin-polarised, cell with vacuum): 22 s on 16 vCPUs (AMD EPYC).", "r²SCAN+rVV10 single point with band energies, 2 runs (6 atoms, 144 k-points, spin-polarised, cell with vacuum): 18 s (bands at 187 k-points) and 19 s (bands at 46 k-points) on 16 vCPUs (AMD EPYC).", "Together these used 1.8 vCPU-hours and 11 s of an H100."]}}